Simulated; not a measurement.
{"formula": "MnVO(PO4)", "space_group": "P-1", "property": "Bader charges", "method": {"name": "r²SCAN+U (U = 1.7 eV on Mn and 1 eV on V), with Bader's analysis of the density", "program": "our DFT code", "known_error": "In our tests on over 100 crystals, our DFT code's and VASP's mean charges of an element differed by 0.01 e in the median, and by about 0.3 e at most, in perchlorates, where our DFT code's match a calculation with all the electrons."}, "notes": ["Sites are numbered by element in the order of the structure's list, and are given only where an element's atoms differ by 0.05 e or more.", "A Bader charge is not an oxidation state: in a salt it's usually smaller, and in an alloy it also counts how the atoms share the space.", "Our own script averages the atoms' charges, and gives any maximum of the density on a bond between two like atoms of a non-metal or metalloid to those atoms.", "The remaining notes are on the crystal's structure and ground state.", "In our tests on oxides, the gap in r²SCAN with a U missed measured ones by 0.5 eV on average, and was about as often too wide as too narrow.", "r²SCAN+U can choose the wrong magnetic order, or give one to a crystal that really has none."], "structure": {"cell": {"a": 5.065, "b": 6.433, "c": 6.524, "alpha": 109.55, "beta": 107.04, "gamma": 98.56}, "sites": [["Mn", "2i", 0.1196, 0.244, 0.0317], ["V", "2i", 0.3375, 0.8666, 0.7401], ["P", "2i", 0.3371, 0.3147, 0.61], ["O", "2i", 0.0919, 0.288, 0.3881], ["O", "2i", 0.2255, 0.1664, 0.7262], ["O", "2i", 0.2743, 0.9603, 0.045], ["O", "2i", 0.4093, 0.7583, 0.4464], ["O", "2i", 0.4407, 0.5699, 0.7826]], "relaxed_in": "r²SCAN+U (U = 1.7 eV on Mn and 1 eV on V)", "starting_structure": "a calculated one from the Open Quantum Materials Database"}, "values": {"mean_charges_e": {"Mn": 1.54, "V": 2.01, "P": 3.88, "O": -1.49}, "charges_of_unlike_sites_e": {"O1": -1.54, "O2": -1.53, "O3": -1.3, "O4": -1.52, "O5": -1.54}, "mean_basin_volumes_Å3": {"Mn": 12.9, "V": 8.1, "P": 2.8, "O": 13.7}}, "ground_state": {"method": "r²SCAN+U", "program": "our DFT code", "energy_above_hull_meV_per_atom": 49, "magnetic_order": "antiferromagnetic"}, "run_times": {"this_property": ["Our DFT code, r²SCAN+U single point with Bader charges (32 atoms, 120 k-points, spin-polarised): 2.1 min on 16 vCPUs (AMD EPYC)."]}}